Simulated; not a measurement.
{"material": "amorphous Y₀.₉Ba₀.₁O₀.₈₈N₀.₃₈ on 4H-SiC", "family": "amorphous insulators on GaN and silicon carbide", "design": {"channel": "4H-SiC", "host": "Y", "guest": "Ba", "share": 0.1, "nitrogen": 0.3}, "what": "one periodic stack of amorphous Y₀.₉Ba₀.₁O₀.₈₈N₀.₃₈ and 4H-SiC(0001), with two interfaces", "formula": "Ba4Y36C120H24N18O43Si120", "method": "Quenched from the melt with the learned potential PET-MAD, and partly relaxed in r²SCAN with the channel's inner planes held. The barriers use this stack's line-up, HSE06 edges for the channel, and dielectric-dependent PBE0 edges for the vibrating glass. The channel is two mirrored halves, whose backs are capped with hydrogen and face each other across a gap.", "check_against_measurements": {"summary": "Barriers for holes were compared with 18 photoemission values from three groups, mostly of simple oxides on GaN. A change of insulator within one group's values was 0.63 eV off, against 1.03 eV for predicting no change, but among the metal oxides alone it was hardly better than predicting no change. Barriers for electrons failed the same check (1.6 eV off, no better than no change), and oxynitrides, the interface's own dipole and the other properties are unchecked.", "properties": {"barrier for holes": {"bar": "missed, with an error in a change of 0.63 eV, where 0.5 was allowed and predicting no change gives 1.03", "least_change_taken_as_resolved": "0.65 eV"}}, "failed": {"barrier for electrons": "an error in a change of 1.63 eV, against a bar of 0.50 and 1.60 for predicting no change"}}, "known_limit": "Against 12 measured cases on GaN and SiC, ten of this method's conduction edges were within about 0.8 eV, as often high as low. MgO's was about 3 eV too low, and that of an oxide of Al and Ti 1.5 eV too high. So a change in the barrier for electrons between insulators was no better than predicting none.", "caveats": ["By our own rule, a cell is partly crystallised if its cations' strongest Bragg peak is over half a perfect crystal's. Glassy ones have 0.15 to 0.4 of it, and some lie between.", "The hybrid's gaps of these glasses can miss those of real films by about 2 eV either way. Silica's is 9.9 eV against a measured 8.9 (Afanas'ev and Stesmans, 2000), and MgO's barriers on GaN are 2.3 eV for holes and 0.1 for electrons, against a measured 1.2 and 2.8 (Supardan and colleagues, 2019)."], "quench_ps": 13.8, "partly_crystallised": false, "strongest_bragg_peak_of_the_cations": 0.312, "barriers_ev": {"electrons": -0.138, "holes": 0.288}, "r2scan_gap_at_one_k_point_ev": 0.488, "largest_force_left_ev_angstrom": 0.162, "structure_from_learned_potential": {"lattice_angstrom": [[9.228, 5.328, 0.0], [-9.228, 5.328, 0.0], [0.0, 0.0, 46.298]], "sites_fractional": [["Si", 0.0001, 0.4971, 0.5978], ["Si", 0.1616, 0.8383, 0.5933], ["Si", 0.9912, 0.9978, 0.5965], ["Si", 0.1666, 0.3271, 0.5927], ["Si", 0.331, 0.6646, 0.5838], ["Si", 0.3454, 0.1657, 0.5929], ["Si", 0.5032, 0.499, 0.5946], ["Si", 0.6586, 0.8212, 0.592], ["Si", 0.4998, 0.9965, 0.5949], ["Si", 0.6658, 0.3315, 0.58], ["Si", 0.8283, 0.6613, 0.5926], ["Si", 0.835, 0.1698, 0.5926], ["C", 0.1629, 0.6661, 0.5805], ["C", 0.3351, 0.9963, 0.579], ["C", 0.1689, 0.161, 0.5803], ["C", 0.3348, 0.4977, 0.5795], ["C", 0.4984, 0.832, 0.5779], ["C", 0.5002, 0.3361, 0.5769], ["C", 0.6641, 0.6607, 0.578], ["C", 0.8263, 0.997, 0.5797], ["C", 0.6644, 0.1626, 0.5784], ["C", 0.8362, 0.4982, 0.5788], ["C", 0.9933, 0.8314, 0.5792], ["C", 0.0023, 0.3342, 0.5793], ["Si", 0.165, 0.6663, 0.5378], ["Si", 0.3331, 0.9991, 0.5382], ["Si", 0.1659, 0.1641, 0.5389], ["Si", 0.334, 0.499, 0.5373], ["Si", 0.5002, 0.8341, 0.5369], ["Si", 0.4988, 0.3343, 0.5363], ["Si", 0.6666, 0.6659, 0.5377], ["Si", 0.8331, 0.9995, 0.5385], ["Si", 0.666, 0.1645, 0.5368], ["Si", 0.8356, 0.501, 0.5371], ["Si", 0.9986, 0.8343, 0.5385], ["Si", 0.0005, 0.3335, 0.5384], ["C", 0.1667, 0.5, 0.524], ["C", 0.3333, 0.8333, 0.524], ["C", 0.1667, 1.0, 0.524], ["C", 0.3333, 0.3333, 0.524], ["C", 0.5, 0.6667, 0.524], ["C", 0.5, 0.1667, 0.524], ["C", 0.6667, 0.5, 0.524], ["C", 0.8333, 0.8333, 0.524], ["C", 0.6667, 1.0, 0.524], ["C", 0.8333, 0.3333, 0.524], ["C", 0.0, 0.6667, 0.524], ["C", 0.0, 0.1667, 0.524], ["Si", 0.1667, 0.5, 0.4831], ["Si", 0.3333, 0.8333, 0.4831], ["Si", 0.1667, 1.0, 0.4831], ["Si", 0.3333, 0.3333, 0.4831], ["Si", 0.5, 0.6667, 0.4831], ["Si", 0.5, 0.1667, 0.4831], ["Si", 0.6667, 0.5, 0.4831], ["Si", 0.8333, 0.8333, 0.4831], ["Si", 0.6667, 1.0, 0.4831], ["Si", 0.8333, 0.3333, 0.4831], ["Si", 0.0, 0.6667, 0.4831], ["Si", 0.0, 0.1667, 0.4831], ["C", 0.1667, 0.6667, 0.4695], ["C", 0.3333, 0.0, 0.4695], ["C", 0.1667, 0.1667, 0.4695], ["C", 0.3333, 0.5, 0.4695], ["C", 0.5, 0.8333, 0.4695], ["C", 0.5, 0.3333, 0.4695], ["C", 0.6667, 0.6667, 0.4695], ["C", 0.8333, 0.0, 0.4695], ["C", 0.6667, 0.1667, 0.4695], ["C", 0.8333, 0.5, 0.4695], ["C", 0.0, 0.8333, 0.4695], ["C", 0.0, 0.3333, 0.4695], ["Si", 0.1667, 0.6667, 0.4287], ["Si", 0.3333, 0.0, 0.4287], ["Si", 0.1667, 0.1667, 0.4287], ["Si", 0.3333, 0.5, 0.4287], ["Si", 0.5, 0.8333, 0.4287], ["Si", 0.5, 0.3333, 0.4287], ["Si", 0.6667, 0.6667, 0.4287], ["Si", 0.8333, 0.0, 0.4287], ["Si", 0.6667, 0.1667, 0.4287], ["Si", 0.8333, 0.5, 0.4287], ["Si", 0.0, 0.8333, 0.4287], ["Si", 0.0, 0.3333, 0.4287], ["C", 1.0, 0.5, 0.4153], ["C", 0.1667, 0.8333, 0.4153], ["C", 0.0, 0.0, 0.4153], ["C", 0.1667, 0.3333, 0.4153], ["C", 0.3333, 0.6667, 0.4153], ["C", 0.3333, 0.1667, 0.4153], ["C", 0.5, 0.5, 0.4153], ["C", 0.6667, 0.8333, 0.4153], ["C", 0.5, 1.0, 0.4153], ["C", 0.6667, 0.3333, 0.4153], ["C", 0.8333, 0.6667, 0.4153], ["C", 0.8333, 0.1667, 0.4153], ["Si", 1.0, 0.5, 0.3744], ["Si", 0.1667, 0.8333, 0.3744], ["Si", 0.0, 0.0, 0.3744], ["Si", 0.1667, 0.3333, 0.3744], ["Si", 0.3333, 0.6667, 0.3744], ["Si", 0.3333, 0.1667, 0.3744], ["Si", 0.5, 0.5, 0.3744], ["Si", 0.6667, 0.8333, 0.3744], ["Si", 0.5, 1.0, 0.3744], ["Si", 0.6667, 0.3333, 0.3744], ["Si", 0.8333, 0.6667, 0.3744], ["Si", 0.8333, 0.1667, 0.3744], ["C", 0.1667, 0.6667, 0.3607], ["C", 0.3333, 0.0, 0.3607], ["C", 0.1667, 0.1667, 0.3607], ["C", 0.3333, 0.5, 0.3607], ["C", 0.5, 0.8333, 0.3607], ["C", 0.5, 0.3333, 0.3607], ["C", 0.6667, 0.6667, 0.3607], ["C", 0.8333, 0.0, 0.3607], ["C", 0.6667, 0.1667, 0.3607], ["C", 0.8333, 0.5, 0.3607], ["C", 0.0, 0.8333, 0.3607], ["C", 0.0, 0.3333, 0.3607], ["H", 0.1667, 0.6667, 0.3376], ["H", 0.3333, 0.0, 0.3376], ["H", 0.1667, 0.1667, 0.3376], ["H", 0.3333, 0.5, 0.3376], ["H", 0.5, 0.8333, 0.3376], ["H", 0.5, 0.3333, 0.3376], ["H", 0.6667, 0.6667, 0.3376], ["H", 0.8333, 0.0, 0.3376], ["H", 0.6667, 0.1667, 0.3376], ["H", 0.8333, 0.5, 0.3376], ["H", 0.0, 0.8333, 0.3376], ["H", 0.0, 0.3333, 0.3376], ["Si", 0.0014, 0.5097, 0.9996], ["Si", 0.1706, 0.8383, 0.0076], ["Si", 0.0123, 0.0099, 0.9963], ["Si", 0.1574, 0.3414, 0.9968], ["Si", 0.3371, 0.6682, 0.0082], ["Si", 0.3438, 0.1697, 0.9998], ["Si", 0.4958, 0.5008, 0.9974], ["Si", 0.6742, 0.8325, 0.001], ["Si", 0.4901, 0.9792, 0.999], ["Si", 0.6743, 0.3345, 0.9974], ["Si", 0.8359, 0.6704, 0.9986], ["Si", 0.8275, 0.1612, 0.9979], ["C", 0.1706, 0.6705, 0.0149], ["C", 0.3375, 0.002, 0.0148], ["C", 0.1744, 0.1755, 0.0114], ["C", 0.3293, 0.4978, 0.0139], ["C", 0.5066, 0.8301, 0.0159], ["C", 0.5062, 0.3375, 0.0124], ["C", 0.6666, 0.6644, 0.0135], ["C", 0.8406, 0.0022, 0.0124], ["C", 0.6599, 0.158, 0.0118], ["C", 0.8351, 0.5038, 0.0135], ["C", 0.0035, 0.8385, 0.0132], ["C", 0.9919, 0.3346, 0.0126], ["Si", 0.1663, 0.6663, 0.0562], ["Si", 0.3348, 0.0018, 0.0555], ["Si", 0.1677, 0.1688, 0.053], ["Si", 0.3329, 0.4984, 0.0549], ["Si", 0.5024, 0.8338, 0.056], ["Si", 0.5019, 0.3349, 0.0534], ["Si", 0.6664, 0.6653, 0.0539], ["Si", 0.8356, 0.0011, 0.0536], ["Si", 0.6656, 0.1655, 0.0532], ["Si", 0.8324, 0.4996, 0.0539], ["Si", 0.9998, 0.8347, 0.0547], ["Si", 0.9974, 0.3325, 0.0535], ["C", 0.1667, 0.5, 0.0679], ["C", 0.3333, 0.8333, 0.0679], ["C", 0.1667, 1.0, 0.0679], ["C", 0.3333, 0.3333, 0.0679], ["C", 0.5, 0.6667, 0.0679], ["C", 0.5, 0.1667, 0.0679], ["C", 0.6667, 0.5, 0.0679], ["C", 0.8333, 0.8333, 0.0679], ["C", 0.6667, 1.0, 0.0679], ["C", 0.8333, 0.3333, 0.0679], ["C", 0.0, 0.6667, 0.0679], ["C", 0.0, 0.1667, 0.0679], ["Si", 0.1667, 0.5, 0.1088], ["Si", 0.3333, 0.8333, 0.1088], ["Si", 0.1667, 1.0, 0.1088], ["Si", 0.3333, 0.3333, 0.1088], ["Si", 0.5, 0.6667, 0.1088], ["Si", 0.5, 0.1667, 0.1088], ["Si", 0.6667, 0.5, 0.1088], ["Si", 0.8333, 0.8333, 0.1088], ["Si", 0.6667, 1.0, 0.1088], ["Si", 0.8333, 0.3333, 0.1088], ["Si", 0.0, 0.6667, 0.1088], ["Si", 0.0, 0.1667, 0.1088], ["C", 0.1667, 0.6667, 0.1224], ["C", 0.3333, 0.0, 0.1224], ["C", 0.1667, 0.1667, 0.1224], ["C", 0.3333, 0.5, 0.1224], ["C", 0.5, 0.8333, 0.1224], ["C", 0.5, 0.3333, 0.1224], ["C", 0.6667, 0.6667, 0.1224], ["C", 0.8333, 0.0, 0.1224], ["C", 0.6667, 0.1667, 0.1224], ["C", 0.8333, 0.5, 0.1224], ["C", 0.0, 0.8333, 0.1224], ["C", 0.0, 0.3333, 0.1224], ["Si", 0.1667, 0.6667, 0.1632], ["Si", 0.3333, 0.0, 0.1632], ["Si", 0.1667, 0.1667, 0.1632], ["Si", 0.3333, 0.5, 0.1632], ["Si", 0.5, 0.8333, 0.1632], ["Si", 0.5, 0.3333, 0.1632], ["Si", 0.6667, 0.6667, 0.1632], ["Si", 0.8333, 0.0, 0.1632], ["Si", 0.6667, 0.1667, 0.1632], ["Si", 0.8333, 0.5, 0.1632], ["Si", 0.0, 0.8333, 0.1632], ["Si", 0.0, 0.3333, 0.1632], ["C", 1.0, 0.5, 0.1766], ["C", 0.1667, 0.8333, 0.1766], ["C", 0.0, 0.0, 0.1766], ["C", 0.1667, 0.3333, 0.1766], ["C", 0.3333, 0.6667, 0.1766], ["C", 0.3333, 0.1667, 0.1766], ["C", 0.5, 0.5, 0.1766], ["C", 0.6667, 0.8333, 0.1766], ["C", 0.5, 1.0, 0.1766], ["C", 0.6667, 0.3333, 0.1766], ["C", 0.8333, 0.6667, 0.1766], ["C", 0.8333, 0.1667, 0.1766], ["Si", 1.0, 0.5, 0.2175], ["Si", 0.1667, 0.8333, 0.2175], ["Si", 0.0, 0.0, 0.2175], ["Si", 0.1667, 0.3333, 0.2175], ["Si", 0.3333, 0.6667, 0.2175], ["Si", 0.3333, 0.1667, 0.2175], ["Si", 0.5, 0.5, 0.2175], ["Si", 0.6667, 0.8333, 0.2175], ["Si", 0.5, 1.0, 0.2175], ["Si", 0.6667, 0.3333, 0.2175], ["Si", 0.8333, 0.6667, 0.2175], ["Si", 0.8333, 0.1667, 0.2175], ["C", 0.1667, 0.6667, 0.2312], ["C", 0.3333, 0.0, 0.2312], ["C", 0.1667, 0.1667, 0.2312], ["C", 0.3333, 0.5, 0.2312], ["C", 0.5, 0.8333, 0.2312], ["C", 0.5, 0.3333, 0.2312], ["C", 0.6667, 0.6667, 0.2312], ["C", 0.8333, 0.0, 0.2312], ["C", 0.6667, 0.1667, 0.2312], ["C", 0.8333, 0.5, 0.2312], ["C", 0.0, 0.8333, 0.2312], ["C", 0.0, 0.3333, 0.2312], ["H", 0.1667, 0.6667, 0.2543], ["H", 0.3333, 0.0, 0.2543], ["H", 0.1667, 0.1667, 0.2543], ["H", 0.3333, 0.5, 0.2543], ["H", 0.5, 0.8333, 0.2543], ["H", 0.5, 0.3333, 0.2543], ["H", 0.6667, 0.6667, 0.2543], ["H", 0.8333, 0.0, 0.2543], ["H", 0.6667, 0.1667, 0.2543], ["H", 0.8333, 0.5, 0.2543], ["H", 0.0, 0.8333, 0.2543], ["H", 0.0, 0.3333, 0.2543], ["Y", 0.0498, 0.8301, 0.9411], ["Y", 0.9462, 0.8447, 0.7885], ["O", 0.3829, 0.058, 0.7894], ["Y", 0.3725, 0.7274, 0.8756], ["O", 0.6947, 0.0502, 0.8106], ["Y", 0.4663, 0.7172, 0.9428], ["Y", 0.5388, 0.1227, 0.9414], ["O", 0.0634, 0.2367, 0.6978], ["O", 0.8163, 0.1471, 0.9619], ["O", 0.4626, 0.925, 0.8493], ["N", 0.0351, 0.0191, 0.9595], ["O", 0.5185, 0.8358, 0.6812], ["O", 0.5043, 0.487, 0.6296], ["Y", 0.9003, 0.0852, 0.7269], ["O", 0.3614, 0.1562, 0.9645], ["N", 0.6256, 0.2384, 0.7318], ["Y", 0.7169, 0.7471, 0.7309], ["N", 0.2203, 0.5163, 0.749], ["Y", 0.0655, 0.3967, 0.8664], ["O", 0.1507, 0.8499, 0.6276], ["Y", 0.8332, 0.9757, 0.9326], ["O", 0.2726, 0.5049, 0.8941], ["N", 0.5238, 0.5357, 0.7147], ["Y", 0.0307, 0.3371, 0.6566], ["O", 0.0249, 0.5517, 0.9657], ["Ba", 0.2594, 0.7602, 0.6639], ["O", 0.8762, 0.2078, 0.7625], ["O", 0.1622, 0.6374, 0.8479], ["N", 0.7341, 0.4036, 0.7877], ["O", 0.9406, 0.4789, 0.8969], ["Y", 0.2669, 0.4028, 0.7151], ["Y", 0.7328, 0.9779, 0.6529], ["O", 0.126, 0.8961, 0.6869], ["O", 0.4058, 0.3796, 0.7881], ["O", 0.8292, 0.5902, 0.8449], ["O", 0.7864, 0.1406, 0.6883], ["N", 0.6122, 0.4982, 0.8942], ["O", 0.1712, 0.2694, 0.8478], ["Y", 0.9511, 0.3653, 0.9388], ["Y", 0.5087, 0.351, 0.7427], ["O", 0.598, 0.1585, 0.8948], ["Y", 0.2834, 0.1677, 0.8125], ["O", 0.2522, 0.8348, 0.8993], ["Y", 0.6684, 0.5154, 0.9405], ["Y", 0.0426, 0.0494, 0.8701], ["O", 0.6462, 0.9143, 0.7382], ["O", 0.9302, 0.1604, 0.898], ["Y", 0.5195, 0.6346, 0.6674], ["Y", 0.28, 0.4984, 0.7924], ["O", 0.7658, 0.806, 0.6831], ["Y", 0.7121, 0.7261, 0.8765], ["Ba", 0.6856, 0.366, 0.6477], ["N", 0.4456, 0.915, 0.9645], ["Y", 0.6215, 0.5005, 0.8107], ["N", 0.9659, 0.9967, 0.6329], ["Y", 0.0464, 0.7305, 0.873], ["Y", 0.4004, 0.7396, 0.7409], ["Y", 0.6312, 0.1665, 0.7781], ["Y", 0.7181, 0.3848, 0.8737], ["Ba", 0.9242, 0.4402, 0.7379], ["O", 0.8397, 0.2861, 0.848], ["Y", 0.9308, 0.1752, 0.8062], ["O", 0.8151, 0.9382, 0.8473], ["O", 0.6234, 0.7855, 0.6261], ["N", 0.4737, 0.5046, 0.961], ["O", 0.8093, 0.6329, 0.6273], ["O", 0.8324, 0.1858, 0.6277], ["N", 0.5984, 0.8288, 0.9031], ["N", 0.9391, 0.8454, 0.9005], ["Y", 0.2784, 0.8474, 0.8121], ["O", 0.2977, 0.2031, 0.7248], ["O", 0.2708, 0.1777, 0.898], ["Y", 0.9446, 0.8113, 0.6563], ["O", 0.3981, 0.7426, 0.7903], ["O", 0.4037, 0.1853, 0.6257], ["O", 0.506, 0.6258, 0.8442], ["O", 0.524, 0.9923, 0.6291], ["Y", 0.703, 0.0589, 0.8651], ["Y", 0.3665, 0.0513, 0.8743], ["N", 0.7036, 0.71, 0.786], ["N", 0.85, 0.6932, 0.9628], ["O", 0.3425, 0.8886, 0.7262], ["O", 0.0611, 0.079, 0.7974], ["N", 0.6925, 0.3338, 0.9606], ["N", 0.9537, 0.9044, 0.7426], ["O", 0.0656, 0.7203, 0.7898], ["O", 0.1749, 0.3261, 0.6274], ["O", 0.0696, 0.4073, 0.8116], ["Ba", 0.2292, 0.158, 0.6615], ["O", 0.2749, 0.5221, 0.6764], ["Y", 0.3914, 0.3994, 0.8735], ["Y", 0.1844, 0.9686, 0.7293], ["Y", 0.5731, 0.0366, 0.7081], ["N", 0.1398, 0.358, 0.961], ["O", 0.6676, 0.8341, 0.9658], ["Y", 0.6103, 0.8175, 0.8114], ["Y", 0.9386, 0.5131, 0.8127], ["Y", 0.2425, 0.2479, 0.9418], ["N", 0.9943, 0.4991, 0.6342], ["O", 0.4786, 0.2814, 0.8459], ["N", 0.1731, 0.9501, 0.8449]]}, "structure_after_r2scan": {"lattice_angstrom": [[9.228, 5.328, 0.0], [-9.228, 5.328, 0.0], [0.0, 0.0, 46.298]], "sites_fractional": [["Si", 0.9976, 0.4974, 0.5966], ["Si", 0.1629, 0.8359, 0.5926], ["Si", 0.9945, 0.9988, 0.5963], ["Si", 0.1636, 0.3289, 0.5928], ["Si", 0.3304, 0.6646, 0.5845], ["Si", 0.3398, 0.1644, 0.5927], ["Si", 0.5016, 0.5, 0.5947], ["Si", 0.6604, 0.8252, 0.5924], ["Si", 0.4982, 0.9987, 0.594], ["Si", 0.6664, 0.3348, 0.5807], ["Si", 0.8275, 0.6629, 0.5931], ["Si", 0.8367, 0.1685, 0.5914], ["C", 0.1627, 0.6653, 0.5796], ["C", 0.3335, 0.9973, 0.5784], ["C", 0.1678, 0.1637, 0.5801], ["C", 0.3331, 0.4975, 0.5793], ["C", 0.4981, 0.8328, 0.5782], ["C", 0.499, 0.3354, 0.5775], ["C", 0.6634, 0.6631, 0.5784], ["C", 0.8283, 0.9968, 0.5792], ["C", 0.6655, 0.1653, 0.5782], ["C", 0.8353, 0.5006, 0.5783], ["C", 0.995, 0.8319, 0.5793], ["C", 0.0012, 0.3348, 0.5784], ["Si", 0.1653, 0.6659, 0.5377], ["Si", 0.3327, 0.9991, 0.5381], ["Si", 0.1656, 0.1644, 0.5389], ["Si", 0.3337, 0.4992, 0.5375], ["Si", 0.4997, 0.8338, 0.5371], ["Si", 0.4988, 0.3343, 0.5366], ["Si", 0.6665, 0.6663, 0.5381], ["Si", 0.8336, 0.999, 0.5385], ["Si", 0.6661, 0.1653, 0.5367], ["Si", 0.8352, 0.5012, 0.537], ["Si", 0.9988, 0.8344, 0.5387], ["Si", 0.0005, 0.3337, 0.5382], ["C", 0.1667, 0.5, 0.524], ["C", 0.3333, 0.8333, 0.524], ["C", 0.1667, 1.0, 0.524], ["C", 0.3333, 0.3333, 0.524], ["C", 0.5, 0.6667, 0.524], ["C", 0.5, 0.1667, 0.524], ["C", 0.6667, 0.5, 0.524], ["C", 0.8333, 0.8333, 0.524], ["C", 0.6667, 1.0, 0.524], ["C", 0.8333, 0.3333, 0.524], ["C", 0.0, 0.6667, 0.524], ["C", 0.0, 0.1667, 0.524], ["Si", 0.1667, 0.5, 0.4831], ["Si", 0.3333, 0.8333, 0.4831], ["Si", 0.1667, 1.0, 0.4831], ["Si", 0.3333, 0.3333, 0.4831], ["Si", 0.5, 0.6667, 0.4831], ["Si", 0.5, 0.1667, 0.4831], ["Si", 0.6667, 0.5, 0.4831], ["Si", 0.8333, 0.8333, 0.4831], ["Si", 0.6667, 1.0, 0.4831], ["Si", 0.8333, 0.3333, 0.4831], ["Si", 0.0, 0.6667, 0.4831], ["Si", 0.0, 0.1667, 0.4831], ["C", 0.1667, 0.6667, 0.4695], ["C", 0.3333, 0.0, 0.4695], ["C", 0.1667, 0.1667, 0.4695], ["C", 0.3333, 0.5, 0.4695], ["C", 0.5, 0.8333, 0.4695], ["C", 0.5, 0.3333, 0.4695], ["C", 0.6667, 0.6667, 0.4695], ["C", 0.8333, 0.0, 0.4695], ["C", 0.6667, 0.1667, 0.4695], ["C", 0.8333, 0.5, 0.4695], ["C", 0.0, 0.8333, 0.4695], ["C", 0.0, 0.3333, 0.4695], ["Si", 0.1667, 0.6667, 0.4287], ["Si", 0.3333, 0.0, 0.4287], ["Si", 0.1667, 0.1667, 0.4287], ["Si", 0.3333, 0.5, 0.4287], ["Si", 0.5, 0.8333, 0.4287], ["Si", 0.5, 0.3333, 0.4287], ["Si", 0.6667, 0.6667, 0.4287], ["Si", 0.8333, 0.0, 0.4287], ["Si", 0.6667, 0.1667, 0.4287], ["Si", 0.8333, 0.5, 0.4287], ["Si", 0.0, 0.8333, 0.4287], ["Si", 0.0, 0.3333, 0.4287], ["C", 1.0, 0.5, 0.4153], ["C", 0.1667, 0.8333, 0.4153], ["C", 0.0, 0.0, 0.4153], ["C", 0.1667, 0.3333, 0.4153], ["C", 0.3333, 0.6667, 0.4153], ["C", 0.3333, 0.1667, 0.4153], ["C", 0.5, 0.5, 0.4153], ["C", 0.6667, 0.8333, 0.4153], ["C", 0.5, 1.0, 0.4153], ["C", 0.6667, 0.3333, 0.4153], ["C", 0.8333, 0.6667, 0.4153], ["C", 0.8333, 0.1667, 0.4153], ["Si", 1.0, 0.5, 0.3744], ["Si", 0.1667, 0.8333, 0.3744], ["Si", 0.0, 0.0, 0.3744], ["Si", 0.1667, 0.3333, 0.3744], ["Si", 0.3333, 0.6667, 0.3744], ["Si", 0.3333, 0.1667, 0.3744], ["Si", 0.5, 0.5, 0.3744], ["Si", 0.6667, 0.8333, 0.3744], ["Si", 0.5, 1.0, 0.3744], ["Si", 0.6667, 0.3333, 0.3744], ["Si", 0.8333, 0.6667, 0.3744], ["Si", 0.8333, 0.1667, 0.3744], ["C", 0.1667, 0.6667, 0.3607], ["C", 0.3333, 0.0, 0.3607], ["C", 0.1667, 0.1667, 0.3607], ["C", 0.3333, 0.5, 0.3607], ["C", 0.5, 0.8333, 0.3607], ["C", 0.5, 0.3333, 0.3607], ["C", 0.6667, 0.6667, 0.3607], ["C", 0.8333, 0.0, 0.3607], ["C", 0.6667, 0.1667, 0.3607], ["C", 0.8333, 0.5, 0.3607], ["C", 0.0, 0.8333, 0.3607], ["C", 0.0, 0.3333, 0.3607], ["H", 0.1667, 0.6667, 0.3376], ["H", 0.3333, 0.0, 0.3376], ["H", 0.1667, 0.1667, 0.3376], ["H", 0.3333, 0.5, 0.3376], ["H", 0.5, 0.8333, 0.3376], ["H", 0.5, 0.3333, 0.3376], ["H", 0.6667, 0.6667, 0.3376], ["H", 0.8333, 0.0, 0.3376], ["H", 0.6667, 0.1667, 0.3376], ["H", 0.8333, 0.5, 0.3376], ["H", 0.0, 0.8333, 0.3376], ["H", 0.0, 0.3333, 0.3376], ["Si", 0.0, 0.5084, 0.9997], ["Si", 0.1687, 0.8364, 0.0084], ["Si", 0.0115, 0.0105, 0.9961], ["Si", 0.1568, 0.3423, 0.9968], ["Si", 0.3363, 0.6695, 0.0079], ["Si", 0.3417, 0.1679, 0.9995], ["Si", 0.4955, 0.5004, 0.9973], ["Si", 0.6741, 0.8328, 0.0006], ["Si", 0.4888, 0.9779, 0.9986], ["Si", 0.6716, 0.3329, 0.9968], ["Si", 0.8355, 0.6697, 0.9977], ["Si", 0.8277, 0.1633, 0.9985], ["C", 0.1689, 0.6693, 0.0153], ["C", 0.336, 0.0004, 0.0145], ["C", 0.1738, 0.1754, 0.0113], ["C", 0.329, 0.4991, 0.0135], ["C", 0.5067, 0.8306, 0.0157], ["C", 0.5042, 0.3362, 0.0122], ["C", 0.6665, 0.6646, 0.0131], ["C", 0.8397, 0.0027, 0.0123], ["C", 0.6591, 0.1582, 0.0118], ["C", 0.8335, 0.5027, 0.0132], ["C", 0.0023, 0.838, 0.0129], ["C", 0.9923, 0.3349, 0.0129], ["Si", 0.1661, 0.6659, 0.0564], ["Si", 0.3346, 0.0015, 0.0554], ["Si", 0.1678, 0.1691, 0.0529], ["Si", 0.333, 0.4991, 0.0547], ["Si", 0.5026, 0.8334, 0.0558], ["Si", 0.5016, 0.3348, 0.0532], ["Si", 0.6665, 0.665, 0.0536], ["Si", 0.8354, 0.001, 0.0535], ["Si", 0.6651, 0.1652, 0.0531], ["Si", 0.8317, 0.4991, 0.0535], ["Si", 0.9997, 0.8344, 0.0546], ["Si", 0.9973, 0.3325, 0.0536], ["C", 0.1667, 0.5, 0.0679], ["C", 0.3333, 0.8333, 0.0679], ["C", 0.1667, 1.0, 0.0679], ["C", 0.3333, 0.3333, 0.0679], ["C", 0.5, 0.6667, 0.0679], ["C", 0.5, 0.1667, 0.0679], ["C", 0.6667, 0.5, 0.0679], ["C", 0.8333, 0.8333, 0.0679], ["C", 0.6667, 1.0, 0.0679], ["C", 0.8333, 0.3333, 0.0679], ["C", 0.0, 0.6667, 0.0679], ["C", 0.0, 0.1667, 0.0679], ["Si", 0.1667, 0.5, 0.1088], ["Si", 0.3333, 0.8333, 0.1088], ["Si", 0.1667, 1.0, 0.1088], ["Si", 0.3333, 0.3333, 0.1088], ["Si", 0.5, 0.6667, 0.1088], ["Si", 0.5, 0.1667, 0.1088], ["Si", 0.6667, 0.5, 0.1088], ["Si", 0.8333, 0.8333, 0.1088], ["Si", 0.6667, 1.0, 0.1088], ["Si", 0.8333, 0.3333, 0.1088], ["Si", 0.0, 0.6667, 0.1088], ["Si", 0.0, 0.1667, 0.1088], ["C", 0.1667, 0.6667, 0.1224], ["C", 0.3333, 0.0, 0.1224], ["C", 0.1667, 0.1667, 0.1224], ["C", 0.3333, 0.5, 0.1224], ["C", 0.5, 0.8333, 0.1224], ["C", 0.5, 0.3333, 0.1224], ["C", 0.6667, 0.6667, 0.1224], ["C", 0.8333, 0.0, 0.1224], ["C", 0.6667, 0.1667, 0.1224], ["C", 0.8333, 0.5, 0.1224], ["C", 0.0, 0.8333, 0.1224], ["C", 0.0, 0.3333, 0.1224], ["Si", 0.1667, 0.6667, 0.1632], ["Si", 0.3333, 0.0, 0.1632], ["Si", 0.1667, 0.1667, 0.1632], ["Si", 0.3333, 0.5, 0.1632], ["Si", 0.5, 0.8333, 0.1632], ["Si", 0.5, 0.3333, 0.1632], ["Si", 0.6667, 0.6667, 0.1632], ["Si", 0.8333, 0.0, 0.1632], ["Si", 0.6667, 0.1667, 0.1632], ["Si", 0.8333, 0.5, 0.1632], ["Si", 0.0, 0.8333, 0.1632], ["Si", 0.0, 0.3333, 0.1632], ["C", 1.0, 0.5, 0.1766], ["C", 0.1667, 0.8333, 0.1766], ["C", 0.0, 0.0, 0.1766], ["C", 0.1667, 0.3333, 0.1766], ["C", 0.3333, 0.6667, 0.1766], ["C", 0.3333, 0.1667, 0.1766], ["C", 0.5, 0.5, 0.1766], ["C", 0.6667, 0.8333, 0.1766], ["C", 0.5, 1.0, 0.1766], ["C", 0.6667, 0.3333, 0.1766], ["C", 0.8333, 0.6667, 0.1766], ["C", 0.8333, 0.1667, 0.1766], ["Si", 1.0, 0.5, 0.2175], ["Si", 0.1667, 0.8333, 0.2175], ["Si", 0.0, 0.0, 0.2175], ["Si", 0.1667, 0.3333, 0.2175], ["Si", 0.3333, 0.6667, 0.2175], ["Si", 0.3333, 0.1667, 0.2175], ["Si", 0.5, 0.5, 0.2175], ["Si", 0.6667, 0.8333, 0.2175], ["Si", 0.5, 1.0, 0.2175], ["Si", 0.6667, 0.3333, 0.2175], ["Si", 0.8333, 0.6667, 0.2175], ["Si", 0.8333, 0.1667, 0.2175], ["C", 0.1667, 0.6667, 0.2312], ["C", 0.3333, 0.0, 0.2312], ["C", 0.1667, 0.1667, 0.2312], ["C", 0.3333, 0.5, 0.2312], ["C", 0.5, 0.8333, 0.2312], ["C", 0.5, 0.3333, 0.2312], ["C", 0.6667, 0.6667, 0.2312], ["C", 0.8333, 0.0, 0.2312], ["C", 0.6667, 0.1667, 0.2312], ["C", 0.8333, 0.5, 0.2312], ["C", 0.0, 0.8333, 0.2312], ["C", 0.0, 0.3333, 0.2312], ["H", 0.1667, 0.6667, 0.2543], ["H", 0.3333, 0.0, 0.2543], ["H", 0.1667, 0.1667, 0.2543], ["H", 0.3333, 0.5, 0.2543], ["H", 0.5, 0.8333, 0.2543], ["H", 0.5, 0.3333, 0.2543], ["H", 0.6667, 0.6667, 0.2543], ["H", 0.8333, 0.0, 0.2543], ["H", 0.6667, 0.1667, 0.2543], ["H", 0.8333, 0.5, 0.2543], ["H", 0.0, 0.8333, 0.2543], ["H", 0.0, 0.3333, 0.2543], ["Y", 0.0476, 0.8419, 0.9387], ["Y", 0.9672, 0.8791, 0.7903], ["O", 0.3809, 0.0909, 0.7875], ["Y", 0.3671, 0.7793, 0.8802], ["O", 0.6938, 0.0825, 0.813], ["Y", 0.4708, 0.7203, 0.9419], ["Y", 0.5307, 0.1184, 0.9403], ["O", 0.0432, 0.2739, 0.706], ["O", 0.818, 0.1546, 0.9626], ["O", 0.4605, 0.9615, 0.8505], ["N", 0.0348, 0.0222, 0.9595], ["O", 0.5572, 0.8552, 0.685], ["O", 0.4987, 0.4912, 0.6294], ["Y", 0.9676, 0.1252, 0.7435], ["O", 0.358, 0.1516, 0.9642], ["N", 0.632, 0.2608, 0.7321], ["Y", 0.7553, 0.7807, 0.7291], ["N", 0.2372, 0.5555, 0.7474], ["Y", 0.0763, 0.4488, 0.8661], ["O", 0.1575, 0.8382, 0.6271], ["Y", 0.8359, 0.9924, 0.934], ["O", 0.2838, 0.5503, 0.894], ["N", 0.5341, 0.5684, 0.7177], ["Y", 0.0189, 0.346, 0.6573], ["O", 0.0254, 0.5498, 0.9659], ["Ba", 0.3065, 0.8011, 0.6643], ["O", 0.8802, 0.2474, 0.7682], ["O", 0.1728, 0.6812, 0.8497], ["N", 0.7297, 0.4353, 0.7869], ["O", 0.9397, 0.5005, 0.8976], ["Y", 0.2729, 0.4297, 0.7146], ["Y", 0.7619, 0.984, 0.6553], ["O", 0.1595, 0.9259, 0.6862], ["O", 0.4078, 0.4162, 0.7875], ["O", 0.8361, 0.6219, 0.8441], ["O", 0.7814, 0.1891, 0.6786], ["N", 0.6147, 0.5301, 0.894], ["O", 0.161, 0.2987, 0.8466], ["Y", 0.9502, 0.3678, 0.938], ["Y", 0.5156, 0.3778, 0.7437], ["O", 0.5958, 0.192, 0.894], ["Y", 0.2803, 0.2024, 0.8107], ["O", 0.2496, 0.8858, 0.8998], ["Y", 0.6692, 0.516, 0.9402], ["Y", 0.0442, 0.092, 0.8726], ["O", 0.7167, 0.9646, 0.7382], ["O", 0.9247, 0.1836, 0.9004], ["Y", 0.5422, 0.6433, 0.6676], ["Y", 0.2845, 0.5364, 0.7916], ["O", 0.7881, 0.8041, 0.6815], ["Y", 0.713, 0.7571, 0.8769], ["Ba", 0.6669, 0.3015, 0.6465], ["N", 0.4417, 0.9091, 0.964], ["Y", 0.6241, 0.5387, 0.8102], ["N", 0.9776, 0.9972, 0.633], ["Y", 0.0496, 0.7804, 0.8689], ["Y", 0.4368, 0.7603, 0.7387], ["Y", 0.6408, 0.2017, 0.7792], ["Y", 0.7294, 0.4206, 0.8738], ["Ba", 0.9311, 0.4487, 0.7342], ["O", 0.8465, 0.3189, 0.8485], ["Y", 0.9343, 0.2131, 0.8119], ["O", 0.8257, 0.9806, 0.8476], ["O", 0.6319, 0.8044, 0.627], ["N", 0.4734, 0.5019, 0.9608], ["O", 0.8118, 0.6415, 0.6275], ["O", 0.8373, 0.1777, 0.6262], ["N", 0.6, 0.8621, 0.9029], ["N", 0.94, 0.8754, 0.8994], ["Y", 0.2964, 0.8839, 0.8113], ["O", 0.2949, 0.2282, 0.726], ["O", 0.2712, 0.2169, 0.8966], ["Y", 0.9698, 0.8125, 0.6554], ["O", 0.4175, 0.7797, 0.789], ["O", 0.3859, 0.1785, 0.6261], ["O", 0.5259, 0.6533, 0.842], ["O", 0.5191, 0.0035, 0.6284], ["Y", 0.702, 0.0884, 0.8667], ["Y", 0.3713, 0.1006, 0.8724], ["N", 0.7274, 0.7536, 0.7867], ["N", 0.8514, 0.6923, 0.9618], ["O", 0.3843, 0.9173, 0.7249], ["O", 0.0586, 0.1267, 0.7901], ["N", 0.6837, 0.3289, 0.9599], ["N", 0.9896, 0.9206, 0.7436], ["O", 0.0812, 0.7527, 0.7921], ["O", 0.1627, 0.3288, 0.6275], ["O", 0.0781, 0.4505, 0.8126], ["Ba", 0.2334, 0.1844, 0.6624], ["O", 0.2965, 0.5407, 0.6748], ["Y", 0.397, 0.44, 0.8726], ["Y", 0.2215, 0.9932, 0.7292], ["Y", 0.6222, 0.0691, 0.711], ["N", 0.1391, 0.359, 0.9609], ["O", 0.6694, 0.8352, 0.9653], ["Y", 0.6265, 0.8526, 0.8117], ["Y", 0.9372, 0.543, 0.8106], ["Y", 0.2553, 0.2642, 0.9425], ["N", 0.9856, 0.4953, 0.6327], ["O", 0.47, 0.3125, 0.8446], ["N", 0.1725, 0.9912, 0.8422]]}, "definitions": "The barrier for holes is the channel's valence edge less the insulator's, and that for electrons is the insulator's conduction edge less the channel's. By our own rule, the glass's valence edge passes over one filled level for every 20 anions, which in oxides usually puts it 0.2 to 0.7 eV under the highest, and with nitrogen can put it further. Its conduction edge passes over up to as many empty levels that are spread over fewer than ten atoms.", "run_times": ["r²SCAN and HSE06 on the channel's crystal (8 atoms): 8 s on 16 vCPUs (Intel Xeon).", "melt, quench and vibrations of the glass with PET-MAD, 6 runs (95 atoms): 1,843 to 1,919 s each on 4 vCPUs (AMD EPYC).", "r²SCAN relaxation of the glass in the DFT code, 6 runs (95 atoms): 314 to 1,326 s each on 16 vCPUs (Intel Xeon).", "levels of the glass in the DFT code, once with HSE06 and twice with dielectric-dependent PBE0, 6 runs (95 atoms): 331 to 660 s each on 16 vCPUs (Intel Xeon).", "melt and quench of the insulator on the channel with PET-MAD, 10 runs (269 atoms): 555 to 1,448 s each on 16 vCPUs (AMD EPYC, Intel Xeon).", "r²SCAN relaxation of the stack in the DFT code, 10 runs (365 atoms): 261 to 957 s each on 16 vCPUs (Intel Xeon)."]}